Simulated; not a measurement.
{"formula": "LiSrAmTeO6", "space_group": "Pc", "property": "effective masses", "method": {"name": "r²SCAN without spin–orbit coupling or phonons, as the bare bands' conductivity masses, averaged over each edge's carriers at 300 K", "program": "The DFT code and BoltzTraP2 26.3.1"}, "notes": ["A carrier's mass is the harmonic mean over directions.", "The distance to the next band is the least at one k-point, among the states within 0.1 eV of the edge.", "A density-of-states mass is that of one band with both spins which would hold as many carriers.", "The moments are held in their order, which a real crystal may have lost at 300 K. Another order, even of nearly the same energy, can halve or double a heavy mass.", "In reality an actinide's 5f bands are much changed by spin–orbit coupling and by correlation, which are left out, so the figures for any edge that is made of them are only a rough guide.", "Coordinates of k are in the reciprocal axes of the conventional cell.", "The remaining notes are on the crystal's structure and ground state.", "Nearly all the compounds of Am from which the hull is built are copies of like elements' compounds, so a missing competing phase is likelier than usual.", "A partly filled 5f shell has several states in r²SCAN, and a calculation can end in one that is up to 0.1 eV per atom above the lowest, with another gap and another ranking of the magnetic orders. In our tests against measurement, r²SCAN bound trivalent americium too weakly, by about 0.8 eV for each Am atom, and tetravalent by 0.4. So it can make americium divalent where it really isn't.", "The ground state's moments on americium are the spins alone, without the orbital moments that spin–orbit coupling brings. In trivalent americium, the usual kind, the orbital moment cancels the spin, so americium may really have no moment.", "r²SCAN puts the filled 5f levels of americium too high and the empty ones too low, so the real gap may be much wider than r²SCAN's, as it was by 1.5 to 2 eV in our tests of three dioxides.", "The ground state's two gaps alone don't show whether spin–orbit coupling has inverted the bands.", "With spin–orbit coupling a gap in r²SCAN is usually too narrow, unless the bands are inverted, so it needn't be nearer the real one than the gap without.", "r²SCAN can choose the wrong magnetic order, or give one to a crystal that really has none."], "caution": "Some of these results are doubtful; see the notes after them.", "values": {"electron_mass_mₑ": 9.1, "electron_masses_by_direction_mₑ": {"along b": 6.1, "at 27° from [101]": 7.9, "at 8° from [10−1]": 27}, "electron_density_of_states_mass_mₑ": 6.2, "effective_density_of_conduction_states_at_300_K_per_cm3": 3.9e+20, "conduction_bottom_at": "zone-boundary point k = (0, 0.5, 0)", "distance_to_the_next_conduction_band_of_its_spin_eV": 0.0, "distance_to_the_conduction_bottom_of_the_other_spin_eV": 1.9, "hole_mass_mₑ": 5.2, "hole_masses_by_direction_mₑ": {"at 25° from [101]": 3.4, "at 10° from [10−1]": 7.0, "along b": 7.7}, "hole_density_of_states_mass_mₑ": 2.9, "effective_density_of_valence_states_at_300_K_per_cm3": 1.3e+20, "valence_top_at": "Γ", "distance_to_the_next_valence_band_of_its_spin_eV": 0.1, "distance_to_the_valence_top_of_the_other_spin_eV": 1.86}, "structure": {"cell": {"a": 5.57, "b": 5.661, "c": 9.633, "beta": 125.04}, "sites": [["Li", "2a", 0, 0.2424, 0], ["Sr", "2a", 0.2446, 0.2176, 0.7507], ["Am", "2a", 0.7561, 0.2983, 0.2538], ["Te", "2a", 0.4996, 0.2455, 0.5], ["O", "2a", 0.1714, 0.0642, 0.4582], ["O", "2a", 0.2713, 0.4777, 0.9677], ["O", "2a", 0.3455, 0.23, 0.2619], ["O", "2a", 0.6827, 0.2737, 0.7394], ["O", "2a", 0.7196, 0.0413, 0.0424], ["O", "2a", 0.8047, 0.4422, 0.5251]], "relaxed_in": "r²SCAN", "starting_structure": "a guess, made by putting other elements into another crystal's structure, with its cell estimated from like compounds, by learned potentials and a fit to DFT's volumes"}, "ground_state": {"method": "r²SCAN", "program": "dft", "energy_above_hull_meV_per_atom": 19, "magnetic_order": "ferromagnetic"}, "notes_on_the_results": {"notes": ["The gap of these bands, 0.54 eV, is well under HSE06's, 3.17, so their edges may be other states than the real ones, or have other shapes."], "on_the_method": {"known_error": "We have no test on magnets or on bands as narrow as its electrons' and holes', whose masses depend strongly on the functional, and whose real carriers often hop as small polarons."}}, "run_times": {"this_property": ["r²SCAN single point with band energies, 5 runs (20 atoms, 192 k-points, spin-polarised): from 2.3 min (bands at 24 k-points) to 8.0 min (bands at 296 k-points) on 16 vCPUs (Intel Xeon), summing to 26 min.", "BoltzTraP2, band interpolation and Boltzmann transport (20 atoms, 8 bands, 347 irreducible k-points): 5 s on 4 vCPUs (AMD EPYC).", "Together these used 6.9 vCPU-hours."]}}